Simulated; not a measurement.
{"material": "Hf0.5Zr0.5O2 with Ga on 12.5% of the cation sites and Ta on 12.5% of the cation sites, stress-free", "wanted": "its permittivity, stiffness and piezoelectric constants", "series": ["Hf0.5Zr0.5O2 with 4 X on cation sites and 4 Ta on cation sites, in a cell of 32 formula units, stress-free: the element X changes", "Hf0.5Zr0.5O2 with n Ga on cation sites and n Ta on cation sites, in a cell of 32 formula units, stress-free: the number n changes", "Fluorite oxides with 4 Ga on cation sites and 4 Ta on cation sites, in a cell of 32 formula units, stress-free: the host changes"], "method": "Plane-wave PAW DFT in our DFT code, at 0 K, in a neutral periodic cell of 32 formula units, Hf12Zr12Ga4Ta4O64, with a smooth cutoff centred at 570 eV (510 in HSE06). Structures were searched with the learned potential PET-MAD, and relaxed on the forces of r²SCAN+rVV10. The cations are in one fixed quasi-random arrangement. The search for the tetragonal phase leans against forms in which Hf and Zr lose their eighth bond, so such a form can lie lower. The cell's edges are relaxed and its angles held, but for the monoclinic one. Values in r²SCAN, PBEsol, LDA and HSE06 are each relaxed again in that functional, on its own lattice. Gaps are between the last filled and the first empty level on four k-points that include Γ, after a search for lower electronic states. Optical permittivities and Born charges are by perturbation theory, on k-points that our DFT code refines. The ions' harmonic response, the stiffness and the Berry phases are by finite differences on the k-point (¼, ¼, ¼), and in HSE06 on those four points.", "definitions": "Permittivities are relative and at fixed strain, stiffnesses are at fixed field, and piezoelectric constants are the proper ones. All are those of one domain, with no part from moving walls, hopping defects or a change of phase. Axes 1, 2 and 3 are x, y and z, which lie along or near each cell's a, b and c. In the polar phase a is the long axis, and c points along the polarisation as counted from the fluorite structure. The tetragonal phase has a cell like the fluorite's, and its fourfold axis is that of its largest shift, which is usually a. d33f is along c, with the plane across it clamped. A mean is a third of the trace. The effective polar frequency is that at which one vibration with all the Born charges' strength would give the ions' part of the permittivity. The shifts are means along axis 3, for a field or a strain along it, and linearity is tested only there. Coordinations are Hoppe's effective ones.", "known_errors": ["Mean errors of r²SCAN+rVV10 against measurements at room temperature, with marks that were set beforehand: monoclinic and polar fluorites' static permittivity, 17% on 4 values (mark 25%); bulk yttria-stabilised zirconia's static permittivity, 21% on 4 values (mark 20%) and 44% on 1 change with doping, which misses; doped tetragonal and cubic films' static permittivity, 41% on 6 values (mark 25%), which misses; yttria-stabilised zirconia's optical permittivity, 9% on 1 value (mark 10%).", "For HfO2 and its alloys alone, the sizes were off by these amounts: static permittivity −31 to +145% (8 values).", "For ZrO2 and its alloys alone, the sizes were off by these amounts: static permittivity −11 to +27% (6 values); optical permittivity +9% (1 value).", "Laboratories differ by up to about half on these permittivities. Stiffnesses, piezoelectric constants, strained films and uncompensated vacancies weren't checked against measurements.", "Against denser k-meshes, in one or two doped cells, the semilocal permittivities, stiffnesses and e33 moved by 0.2% at most, and the shears' e by under 2%, but the one k-point splits tetragonal HfO2's two equal principal values by up to 6%.", "In 16 polar cells VASP, along our DFT code's patterns of shifts, differed on average by 2.9% in the ions' part of ε33, 3.7% in e33 and 0.6% in C33.", "In 3 doped hafnias, the standard deviation between two or three quasi-random arrangements was 0 to 2% in the monoclinic phase's mean static permittivity, 1 to 5% in the polar one's, 18 to 39% in the tetragonal one's and 7 to 43% in e33.", "In 5 doped zirconias, the standard deviation between two or three quasi-random arrangements was 0 to 1% in the monoclinic phase's mean static permittivity, 1 to 10% in the polar one's, 2 to 7% in the tetragonal one's and 3 to 32% in e33."], "doubts": ["Some of these results are doubtful; see the notes after them."], "phases": {"polar orthorhombic (Pca2₁)": {"mean_static_permittivity": {"r²SCAN+rVV10": 25.8, "r²SCAN": 33.0, "PBEsol": 26.9, "LDA": 24.6, "HSE06": 33.3}, "static_permittivity_11_22_33": {"r²SCAN+rVV10": [19.9, 28.3, 29.0], "r²SCAN": [19.0, 35.8, 44.3], "PBEsol": [21.2, 30.0, 29.4], "LDA": [20.3, 27.1, 26.4], "HSE06": [18.7, 36.3, 45.0]}, "mean_optical_permittivity": {"r²SCAN+rVV10": 4.92, "r²SCAN": 4.83, "PBEsol": 5.37, "LDA": 5.38, "HSE06": 4.5}, "e33_C_per_m2": {"r²SCAN+rVV10": -2.11, "r²SCAN": -3.16, "PBEsol": -1.9, "LDA": -1.86, "HSE06": -2.99}, "e31_C_per_m2": {"r²SCAN+rVV10": -3.57, "r²SCAN": -3.99, "PBEsol": -3.2, "LDA": -2.42, "HSE06": -4.15}, "e32_C_per_m2": {"r²SCAN+rVV10": -2.37, "r²SCAN": -3.37, "PBEsol": -2.15, "LDA": -1.92, "HSE06": -3.56}, "e15_C_per_m2": {"r²SCAN+rVV10": -0.51, "r²SCAN": -0.57, "PBEsol": -0.49, "LDA": -0.34, "HSE06": -0.68}, "e24_C_per_m2": {"r²SCAN+rVV10": 0.83, "r²SCAN": 0.54, "PBEsol": 0.88, "LDA": 0.93, "HSE06": 0.38}, "d33_pm_per_V": {"r²SCAN+rVV10": -2.6, "r²SCAN": -6.2, "PBEsol": -2.2, "LDA": -2.6, "HSE06": -6.8}, "d31_pm_per_V": {"r²SCAN+rVV10": -12.6, "r²SCAN": -20.4, "PBEsol": -10.8, "LDA": -5.7, "HSE06": -34.8}, "d32_pm_per_V": {"r²SCAN+rVV10": -2.7, "r²SCAN": -3.2, "PBEsol": -2.5, "LDA": -2.4, "HSE06": -1.2}, "d15_pm_per_V": {"r²SCAN+rVV10": -7.7, "r²SCAN": -19.3, "PBEsol": -7.8, "LDA": -4.5, "HSE06": -40.4}, "d24_pm_per_V": {"r²SCAN+rVV10": 10.9, "r²SCAN": 8.1, "PBEsol": 12.5, "LDA": 12.5, "HSE06": 4.2}, "d33f_pm_per_V": {"r²SCAN+rVV10": -5.67, "r²SCAN": -9.46, "PBEsol": -5.27, "LDA": -4.89, "HSE06": -8.62}, "C11_C22_C33_GPa": {"r²SCAN+rVV10": [256, 360, 377], "r²SCAN": [181, 348, 354], "PBEsol": [262, 349, 363], "LDA": [329, 371, 381], "HSE06": [116, 342, 351]}, "C23_C13_C12_GPa": {"r²SCAN+rVV10": [121, 67, 88], "r²SCAN": [119, 40, 83], "PBEsol": [121, 75, 95], "LDA": [131, 100, 124], "HSE06": [118, 15, 67]}, "C44_C55_C66_GPa": {"r²SCAN+rVV10": [76, 67, 104], "r²SCAN": [69, 30, 76], "PBEsol": [71, 64, 99], "LDA": [75, 77, 112], "HSE06": [74, 17, 69]}, "Hill_bulk_and_shear_moduli_GPa": {"r²SCAN+rVV10": [167, 94], "r²SCAN": [140, 69], "PBEsol": [169, 89], "LDA": [198, 99], "HSE06": [112, 58]}, "gap_eV": {"r²SCAN+rVV10": 4.03, "r²SCAN": 4.23, "PBEsol": 3.53, "LDA": 3.5, "HSE06": 5.47}, "lattice_constants_A": {"r²SCAN+rVV10": [5.268, 4.978, 5.025], "r²SCAN": [5.339, 4.995, 5.049], "PBEsol": [5.259, 4.978, 5.021], "LDA": [5.2, 4.94, 4.978], "HSE06": [5.352, 4.987, 5.047]}, "what_explains_them_in_r²SCAN+rVV10": {"volume_per_cation_site_A3": 32.95, "density_g_per_cm3": 8.289, "by_element": {"Ga": {"coordination": 5.4, "bond_A": 2.005, "bader_charge_e": 2.02, "mean_born_charge_e": 3.6, "shift_against_O_pm_per_MV_per_cm": 0.75, "shift_against_O_pm_per_percent_of_strain": -0.93}, "Hf": {"coordination": 6.5, "bond_A": 2.117, "bader_charge_e": 2.73, "mean_born_charge_e": 5.27, "shift_against_O_pm_per_MV_per_cm": 1.07, "shift_against_O_pm_per_percent_of_strain": -1.41}, "Zr": {"coordination": 6.4, "bond_A": 2.128, "bader_charge_e": 2.69, "mean_born_charge_e": 5.32, "shift_against_O_pm_per_MV_per_cm": 1.09, "shift_against_O_pm_per_percent_of_strain": -1.64}, "Ta": {"coordination": 6.3, "bond_A": 2.031, "bader_charge_e": 3.04, "mean_born_charge_e": 6.2, "shift_against_O_pm_per_MV_per_cm": 0.82, "shift_against_O_pm_per_percent_of_strain": -1.09}, "O": {"coordination": 3.2, "bond_A": 2.095, "bader_charge_e": -1.33, "mean_born_charge_e": -2.6}}, "largest_shear_stress_that_the_held_shape_leaves_GPa": 1.3, "anions'_mean_polar_shift_A": 0.233, "effective_polar_frequency_per_cm": 288, "ions'_part_of_the_permittivity_33": {"linear": 24.1, "between fields of ±1 MV/cm": 24.3}, "with_the_ions_clamped": {"e33_C_per_m2": 0.58, "C33_GPa": 454}, "ions'_part_of_e33_C_per_m2": {"linear": -2.7, "between strains of ±0.5%": -2.71}}}, "tetragonal (P4₂/nmc)": {"mean_static_permittivity": {"r²SCAN+rVV10": 43.1, "r²SCAN": 44.5, "PBEsol": 44.2, "LDA": 40.5, "HSE06": 42.4}, "static_permittivity's_principal_values": {"r²SCAN+rVV10": [18.0, 40.9, 70.4], "r²SCAN": [18.2, 46.5, 68.8], "PBEsol": [18.9, 41.7, 72.0], "LDA": [18.6, 40.3, 62.7], "HSE06": [18.0, 48.0, 61.3]}, "mean_optical_permittivity": {"r²SCAN+rVV10": 4.9, "r²SCAN": 4.83, "PBEsol": 5.34, "LDA": 5.36, "HSE06": 4.51}, "gap_eV": {"r²SCAN+rVV10": 4.15, "r²SCAN": 4.32, "PBEsol": 3.66, "LDA": 3.6, "HSE06": 5.53}, "lattice_constants_A": {"r²SCAN+rVV10": [5.227, 5.022, 5.025], "r²SCAN": [5.305, 5.037, 5.031], "PBEsol": [5.214, 5.019, 5.024], "LDA": [5.149, 4.981, 4.985], "HSE06": [5.307, 5.032, 5.024]}, "share_of_Hf_and_Zr_with_eight_bonds_of_those_that_vacancies_allow": {"r²SCAN+rVV10": 0.71, "r²SCAN": 0.46, "PBEsol": 0.67, "LDA": 0.75, "HSE06": 0.42}, "no_value": {"r²SCAN+rVV10": "It's unstable against some strain, so nothing that rests on its stiffness is given."}, "what_explains_them_in_r²SCAN+rVV10": {"volume_per_cation_site_A3": 32.97, "density_g_per_cm3": 8.283, "by_element": {"Ga": {"coordination": 4.5, "bond_A": 1.916, "bader_charge_e": 2.01, "mean_born_charge_e": 3.46, "shift_against_O_pm_per_MV_per_cm": 4.19}, "Hf": {"coordination": 6.4, "bond_A": 2.119, "bader_charge_e": 2.73, "mean_born_charge_e": 5.27, "shift_against_O_pm_per_MV_per_cm": 10.83}, "Zr": {"coordination": 6.2, "bond_A": 2.127, "bader_charge_e": 2.69, "mean_born_charge_e": 5.34, "shift_against_O_pm_per_MV_per_cm": 11.18}, "Ta": {"coordination": 5.9, "bond_A": 2.008, "bader_charge_e": 3.03, "mean_born_charge_e": 6.25, "shift_against_O_pm_per_MV_per_cm": 5.47}, "O": {"coordination": 3.0, "bond_A": 2.079, "bader_charge_e": -1.33, "mean_born_charge_e": -2.6}}, "largest_shear_stress_that_the_held_shape_leaves_GPa": 1.5, "anions'_mean_tetragonal_shift_along_a_b_c_A": [0.35, 0.01, 0.01], "effective_polar_frequency_per_cm": 212, "ions'_part_of_the_permittivity_33": {"linear": 59.4, "between fields of ±1 MV/cm": 210.4}}}, "monoclinic (P2₁/c)": {"mean_static_permittivity": {"r²SCAN+rVV10": 19.7, "r²SCAN": 20.2, "PBEsol": 20.8, "LDA": 19.7, "HSE06": 19.5}, "static_permittivity's_principal_values": {"r²SCAN+rVV10": [16.5, 20.4, 22.2], "r²SCAN": [17.0, 20.8, 22.8], "PBEsol": [17.5, 21.5, 23.3], "LDA": [16.5, 20.5, 22.1], "HSE06": [16.6, 20.0, 21.8]}, "mean_optical_permittivity": {"r²SCAN+rVV10": 4.78, "r²SCAN": 4.75, "PBEsol": 5.21, "LDA": 5.22, "HSE06": 4.44}, "Hill_bulk_and_shear_moduli_GPa": {"r²SCAN+rVV10": [202, 86]}, "gap_eV": {"r²SCAN+rVV10": 3.82, "r²SCAN": 3.88, "PBEsol": 3.26, "LDA": 3.22, "HSE06": 5.04}, "lattice_constants_A": {"r²SCAN+rVV10": [5.296, 5.069, 5.106], "r²SCAN": [5.322, 5.087, 5.107], "PBEsol": [5.285, 5.067, 5.111], "LDA": [5.228, 5.023, 5.079], "HSE06": [5.315, 5.088, 5.099]}, "what_explains_them_in_r²SCAN+rVV10": {"angles_deg": [90.0, 90.0, 98.5], "volume_per_cation_site_A3": 33.89, "density_g_per_cm3": 8.059, "by_element": {"Ga": {"coordination": 5.3, "bond_A": 1.989, "bader_charge_e": 2.02, "mean_born_charge_e": 3.62, "shift_against_O_pm_per_MV_per_cm": 0.83}, "Hf": {"coordination": 6.6, "bond_A": 2.12, "bader_charge_e": 2.72, "mean_born_charge_e": 5.2, "shift_against_O_pm_per_MV_per_cm": 0.55}, "Zr": {"coordination": 6.5, "bond_A": 2.125, "bader_charge_e": 2.68, "mean_born_charge_e": 5.26, "shift_against_O_pm_per_MV_per_cm": 0.58}, "Ta": {"coordination": 6.4, "bond_A": 2.031, "bader_charge_e": 3.03, "mean_born_charge_e": 6.19, "shift_against_O_pm_per_MV_per_cm": 0.51}, "O": {"coordination": 3.3, "bond_A": 2.097, "bader_charge_e": -1.33, "mean_born_charge_e": -2.57}}, "largest_shear_stress_that_the_held_shape_leaves_GPa": 0.8, "effective_polar_frequency_per_cm": 336, "ions'_part_of_the_permittivity_33": {"linear": 15.5, "between fields of ±1 MV/cm": 15.6}}}}, "changes": {"from": "Hf0.5Zr0.5O2, stress-free", "the polar phase's mean static permittivity": {"r²SCAN+rVV10": 2.9, "r²SCAN": 9.4, "PBEsol": 2.7, "LDA": 1.9, "HSE06": 10.6, "methods_agree_on_the_sign": "yes"}, "the polar phase's e33, in C/m²": {"r²SCAN+rVV10": -0.59, "r²SCAN": -1.79, "PBEsol": -0.46, "LDA": -0.25, "HSE06": -1.64, "methods_agree_on_the_sign": "yes"}, "the polar phase's d33 with its plane clamped, in pm/V": {"r²SCAN+rVV10": -1.79, "r²SCAN": -5.98, "PBEsol": -1.45, "LDA": -0.73, "HSE06": -5.3, "methods_agree_on_the_sign": "yes"}, "the tetragonal phase's mean static permittivity": {"r²SCAN+rVV10": -17.1, "r²SCAN": -32.8, "PBEsol": -19.2, "LDA": -5.7, "HSE06": -20.5, "methods_agree_on_the_sign": "yes"}, "the monoclinic phase's mean static permittivity": {"r²SCAN+rVV10": 1.2, "r²SCAN": 1.4, "PBEsol": 1.4, "LDA": 1.2, "HSE06": 1.4, "methods_agree_on_the_sign": "yes"}}, "r²SCAN+rVV10_structure_of_the_polar_phase": {"cell_A": [[10.536, 0.0, 0.0], [0.0, 9.957, 0.0], [0.0, 0.0, 10.051]], "fractional_positions": {"Ga": "0.9736 0.0029 0.9899; 0.5184 0.7390 0.7329; 0.4697 0.5053 0.4937; 0.2222 0.2401 0.9926", "Hf": "0.9844 0.9898 0.5027; 0.0162 0.7661 0.2477; 0.9909 0.4932 0.4977; 0.0168 0.2551 0.7520; 0.7322 0.7528 0.4992; 0.7383 0.2591 0.5014; 0.5148 0.7592 0.2521; 0.4842 0.4945 0.0012; 0.5166 0.2613 0.7514; 0.2713 0.9973 0.2461; 0.2343 0.7616 0.0059; 0.2361 0.7591 0.5058", "Zr": "0.0104 0.7632 0.7539; 0.9898 0.4922 0.9981; 0.0214 0.2490 0.2433; 0.7568 0.9892 0.7493; 0.7684 0.9928 0.2480; 0.7309 0.7582 0.9967; 0.7715 0.4965 0.2514; 0.7335 0.2583 0.0083; 0.4867 0.9956 0.9922; 0.4866 0.9851 0.5114; 0.2617 0.9917 0.7582; 0.2389 0.2553 0.5039", "Ta": "0.7700 0.4899 0.7495; 0.5174 0.2646 0.2603; 0.2693 0.4931 0.7544; 0.2669 0.4886 0.2498", "O": "0.8522 0.8528 0.8676; 0.8839 0.8531 0.6214; 0.8636 0.8547 0.3728; 0.8962 0.8663 0.1183; 0.9302 0.5881 0.8181; 0.8170 0.5861 0.5791; 0.9350 0.5971 0.3264; 0.8187 0.5932 0.0717; 0.8573 0.3582 0.8709; 0.8965 0.3596 0.6252; 0.8646 0.3595 0.3768; 0.8947 0.3602 0.1239; 0.9274 0.0913 0.8220; 0.8178 0.0915 0.5738; 0.9327 0.0922 0.3287; 0.8211 0.0961 0.0757; 0.5968 0.8697 0.8656; 0.6355 0.8842 0.6211; 0.6141 0.8968 0.3730; 0.6400 0.8951 0.1203; 0.6824 0.6393 0.8176; 0.5657 0.6468 0.5677; 0.6813 0.6594 0.3216; 0.5662 0.6565 0.0767; 0.6119 0.3925 0.8824; 0.6580 0.3794 0.6442; 0.5978 0.3908 0.3936; 0.6409 0.3927 0.1373; 0.6704 0.1447 0.8433; 0.5731 0.1542 0.5812; 0.6833 0.1694 0.3196; 0.5649 0.1632 0.0909; 0.3476 0.8708 0.8891; 0.3873 0.8459 0.6369; 0.3651 0.8611 0.3789; 0.3947 0.8633 0.1280; 0.4268 0.5959 0.8221; 0.3127 0.5883 0.5812; 0.4256 0.5925 0.3249; 0.3156 0.5914 0.0837; 0.3534 0.3622 0.8821; 0.3956 0.3670 0.6274; 0.3576 0.3602 0.3725; 0.4061 0.3710 0.1430; 0.4297 0.0964 0.8196; 0.3201 0.0877 0.5747; 0.4374 0.1075 0.3296; 0.3196 0.1036 0.0741; 0.0994 0.8917 0.8910; 0.1341 0.8931 0.6319; 0.1142 0.8887 0.3829; 0.1521 0.8808 0.1412; 0.1837 0.6514 0.8212; 0.0677 0.6605 0.5719; 0.1873 0.6473 0.3224; 0.0682 0.6545 0.0749; 0.1138 0.3994 0.8686; 0.1463 0.3973 0.6276; 0.1181 0.3969 0.3687; 0.1584 0.3801 0.1224; 0.1816 0.1625 0.8228; 0.0691 0.1592 0.5748; 0.1831 0.1547 0.3291; 0.0676 0.1468 0.0693"}}, "notes_on_the_results": {"doubts": ["In r²SCAN and HSE06 the polar cell lies 33 to 36% of the way from the pure phase to the tetragonal phase, so its piezoelectric constants can be far from an undistorted one's.", "The polar phase's softest strain has a modulus of 65 GPa in r²SCAN+rVV10, 29 GPa in r²SCAN, 62 GPa in PBEsol, 72 GPa in LDA and 17 GPa in HSE06, so the constants d that involve it are uncertain.", "The methods disagree widely on the polar phase's e33, in C/m²: from -3.16 to -1.86.", "In every method the tetragonal cell has distorted with the cell's own period, and only 42 to 75% of the Hf and Zr that could have eight bonds keep them. That can halve its permittivity.", "In r²SCAN+rVV10 the tetragonal cell would deform if it were wholly free, so its permittivity is only that of a held cell. The other methods weren't tested for that.", "The tetragonal phase's ions don't respond linearly to fields of ±1 MV/cm in r²SCAN+rVV10, so its linear values may hold only for much smaller ones."]}, "run_times": ["one phase's search with PET-MAD, and its r²SCAN+rVV10 relaxations in our DFT code, 6 runs (96 atoms): 226 to 945 s each on 8 vCPUs (AMD EPYC).", "r²SCAN+rVV10 relaxations and responses to fields and strains, for 3 phases, in our DFT code (96 atoms): 3,659 s on 16 vCPUs (AMD EPYC).", "the phases relaxed again in r²SCAN, in our DFT code, with steps from PET-MAD (96 atoms): 350 s on 8 vCPUs (AMD EPYC).", "r²SCAN relaxations and responses to fields and strains, for 3 phases, in our DFT code (96 atoms): 2,506 s on 16 vCPUs (Intel Xeon).", "the phases relaxed again in PBEsol, in our DFT code, with steps from PET-MAD (96 atoms): 146 s on 8 vCPUs (AMD EPYC).", "PBEsol relaxations and responses to fields and strains, for 3 phases, in our DFT code (96 atoms): 1,719 s on 16 vCPUs (AMD EPYC).", "the phases relaxed again in LDA, in our DFT code, with steps from PET-MAD (96 atoms): 232 s on 8 vCPUs (AMD EPYC).", "LDA relaxations and responses to fields and strains, for 3 phases, in our DFT code (96 atoms): 1,428 s on 16 vCPUs (AMD EPYC).", "HSE06 relaxations and responses to fields and strains, for 3 phases, in our DFT code (96 atoms): 553 s on one H200."]}